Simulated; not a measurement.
{"material": "amorphous SiO₂/largely crystalline HfO₂ with an oxide layer of 50% Eu and 50% Zr", "family": "dipole layers between amorphous silica and largely crystalline hafnia", "design": {"dopant": "Zr", "codopant": "Eu", "share": 50}, "added_cations_1e14_per_cm2": {"Eu": 3.63, "Zr": 3.63}, "method": "Learned potentials made this structure. NEP89 quenched the two films, and PET-MAD relaxed them, and then, with every mass set to 25 u, melted the middle of the stack at 5000 K, held it at 3200 K for 4.5 ps, cooled it to 1400 K in 9 ps and then to 100 K, and relaxed it. r²SCAN in VASP at 420 eV (PAW, Γ point, dipole correction) then relaxed it for up to 12 steps, towards 0.12 eV/Å. Atoms tagged 0 stayed where the potentials put them, and those tagged 2 moved as one body. A threshold shift is the vacuum step of a blank, which is the same stack with a layer of HfO₂, less this stack's. The learned potential is poor for open 4f shells, so it melted Y in place of Eu, and only the DFT relaxation tells the two apart. There Eu is trivalent, with its 4f electrons held in the core, so their levels are left out of the gap. Our DFT code has no PAW file of Eu, Gd or Yb with 4f in the core, so VASP calculated these cells. The undoped ones are our DFT code's.", "check_against_measurements": "This method missed its check: for six elements, differences between mean shifts were 0.32 V off, where 0.25 was allowed and predicting no change gives 0.44. That supports a large change's direction, and not its size. The other quantities are unchecked. No measured shift was compared for Eu. No measured shift was compared for Zr.", "limits": "There is no silicon channel, gate metal or fixed charge, and the layer was put at the interface by hand. The potentials have no explicit long-range electrostatics. PET-MAD's energies favour large dipoles more than r²SCAN's do, so it probably exaggerates differences between layers. The slab's free faces can set its gap. The melt's height is fixed by an assumed volume for each oxide, which the added thickness mostly repeats.", "note": "This is one small glass. Its step scatters from glass to glass by 0.6 to 1.2 V, depending on the layer, so only the mean of many is a prediction. A state's shares are of its weight inside VASP's PAW spheres, and another division would give other shares.", "zero_of_the_shifts": "The blank only adds HfO₂ to HfO₂, which should shift nothing, yet its vacuum step lies 0.26 ± 0.05 V from that of the stack with no layer, for an unknown cause. So the zero of these shifts is unsure by about that much, and those from the blank were mostly more negative than the measured ones.", "threshold_shift_of_all_cells_V": {"mean": -0.274, "standard_error": 0.07, "cells": 127, "mean_from_the_stack_with_no_layer": -0.013}, "r2SCAN": {"vacuum_step_hafnia_less_silica_eV": -0.971, "slab_gap_eV": 3.734, "highest_filled_state_shares": {"O": 0.92, "Si": 0.0, "Hf": 0.07, "Eu": 0.0, "Zr": 0.0}, "lowest_empty_state_shares": {"O": 0.15, "Si": 0.01, "Hf": 0.02, "Eu": 0.04, "Zr": 0.78}, "threshold_shift_V": -0.457, "largest_force_left_eV_per_angstrom": 0.091, "dopants": {"Eu": {"effective_coordination_number": 6.38, "oxygen_bond_angstrom": 2.374, "share_of_its_oxygens_on_Si": 0.39, "share_of_its_oxygens_on_Hf": 0.65}, "Zr": {"effective_coordination_number": 5.01, "oxygen_bond_angstrom": 2.063, "share_of_its_oxygens_on_Si": 0.37, "share_of_its_oxygens_on_Hf": 0.58}}, "Si_O_Si_bridges": 40, "oxygens_on_one_Si": 17, "O_O_bonds": 0}, "structure_from_the_learned_potentials": {"cell_angstrom": [10.5, 10.5, 29.0], "elements": "O Si Si Si O O O Si O O O Si Si O Si O Si Si Si O Si O O Si O O O Si Si O O O O O Si O O Si O O Si O O O O Si O O Si O O O O Si O Si O O O Si Si O O Si O O O O O O O O O O O O O O O Hf O O O Hf O O O Hf O O Hf O Hf O O O O Hf O O O Hf O O Hf O O Hf Hf Hf O O O Hf O Hf O O O O O Hf Hf Hf Hf O O O Hf Hf O O Hf O O O Hf Hf Hf O Hf O O O O O Eu O O Zr O O O Zr O O Eu O Zr Eu O Zr O Eu O O", "tags": "0011110000011011100100011010011000111010011111001101010011111000110111101221211111121212122121112112222112212112212122121212211112221222112122211111111111111111111111", "positions_angstrom": [[3.377, 3.662, 5.825], [4.443, 4.417, 6.809], [6.834, 6.203, 8.991], [7.69, 0.818, 10.18], [7.109, 8.031, 12.52], [0.987, 5.465, 11.515], [4.053, 10.207, 8.274], [3.452, 9.07, 7.271], [10.32, 10.194, 5.639], [0.429, 7.787, 6.922], [9.6, 4.135, 7.136], [6.392, 9.381, 11.984], [4.852, 10.474, 9.696], [0.727, 4.237, 5.181], [3.656, 9.529, 15.812], [6.25, 0.736, 9.379], [1.004, 7.833, 11.346], [1.226, 7.245, 8.27], [0.24, 4.218, 8.255], [3.356, 5.457, 13.299], [5.361, 7.169, 6.753], [0.87, 9.965, 8.093], [9.397, 2.346, 5.148], [6.833, 6.63, 11.746], [0.536, 0.999, 10.233], [4.699, 8.564, 6.367], [1.187, 9.457, 11.711], [9.644, 3.925, 5.55], [10.428, 0.563, 8.769], [2.639, 7.53, 11.794], [8.884, 0.19, 9.269], [4.219, 6.012, 6.686], [7.773, 5.666, 7.781], [6.551, 6.678, 5.761], [3.406, 2.127, 11.575], [4.605, 3.039, 10.777], [10.398, 3.726, 9.721], [0.819, 9.331, 6.593], [3.472, 8.287, 14.772], [2.749, 7.837, 8.108], [1.814, 3.294, 6.028], [7.504, 6.903, 10.269], [3.792, 0.693, 10.716], [4.22, 2.144, 13.02], [7.31, 1.124, 18.095], [3.63, 6.15, 11.898], [6.019, 4.172, 6.416], [0.948, 5.666, 8.366], [0.711, 0.543, 11.815], [2.14, 1.088, 12.393], [9.992, 1.498, 7.515], [2.851, 9.264, 17.192], [1.41, 1.772, 5.617], [4.544, 4.321, 9.836], [2.364, 9.515, 6.143], [7.235, 5.285, 6.271], [5.469, 10.014, 13.162], [2.144, 3.108, 11.087], [0.748, 7.756, 9.754], [0.774, 3.924, 11.086], [8.367, 10.314, 17.611], [4.112, 3.984, 8.334], [5.928, 7.349, 8.281], [10.37, 1.303, 5.934], [6.033, 4.963, 9.661], [10.133, 3.581, 12.217], [1.483, 3.366, 7.626], [10.281, 7.494, 12.334], [5.29, 9.209, 10.718], [7.918, 2.295, 10.806], [3.508, 5.413, 10.457], [8.346, 4.826, 5.155], [8.906, 4.338, 14.235], [3.43, 5.231, 22.035], [10.428, 10.48, 22.032], [3.517, 1.07, 18.11], [6.928, 7.758, 21.844], [5.259, 1.581, 19.978], [8.716, 3.912, 19.811], [3.332, 7.864, 19.676], [5.087, 6.634, 20.148], [5.023, 9.167, 19.449], [7.629, 5.325, 12.297], [10.43, 3.757, 23.42], [1.621, 9.053, 19.56], [8.678, 2.463, 23.792], [8.632, 6.687, 20.266], [1.679, 1.094, 22.314], [7.182, 9.242, 17.99], [5.178, 7.716, 23.8], [3.43, 3.756, 23.417], [6.558, 3.844, 18.249], [5.181, 1.093, 22.314], [9.076, 2.602, 16.192], [0.0, 4.301, 18.142], [7.029, 2.344, 13.935], [3.428, 2.505, 21.831], [10.366, 4.261, 15.966], [8.477, 9.154, 20.209], [1.683, 4.904, 23.851], [3.429, 10.478, 22.029], [8.679, 6.349, 22.332], [1.678, 2.463, 23.785], [8.629, 10.47, 16.036], [1.83, 5.195, 18.627], [8.679, 10.16, 23.848], [10.43, 5.233, 22.039], [6.91, 8.022, 19.733], [10.428, 9.013, 23.427], [1.46, 0.046, 18.108], [3.695, 4.072, 18.722], [5.179, 2.462, 23.786], [10.422, 2.508, 21.833], [8.81, 5.543, 18.548], [5.18, 4.902, 23.85], [10.171, 8.272, 19.818], [10.42, 7.76, 21.845], [8.676, 7.717, 23.806], [1.86, 6.515, 20.221], [6.928, 2.506, 21.832], [10.386, 6.854, 18.399], [8.678, 1.096, 22.317], [7.217, 2.52, 19.694], [5.181, 6.345, 22.328], [6.93, 3.755, 23.42], [1.589, 1.167, 20.208], [3.343, 6.624, 18.051], [9.886, 10.033, 18.285], [5.425, 0.138, 18.175], [3.429, 9.012, 23.424], [6.931, 5.232, 22.036], [1.68, 10.158, 23.845], [10.489, 2.714, 19.666], [5.178, 10.158, 23.846], [1.676, 7.717, 23.798], [8.681, 4.904, 23.852], [5.305, 1.288, 14.37], [3.208, 2.392, 19.7], [6.929, 9.011, 23.426], [1.636, 3.809, 20.122], [1.679, 6.346, 22.328], [6.93, 10.478, 22.032], [3.427, 7.756, 21.843], [8.843, 1.448, 20.19], [1.015, 0.382, 16.14], [0.856, 2.763, 14.972], [7.101, 3.721, 15.937], [3.331, 0.325, 14.813], [4.981, 2.458, 15.891], [8.094, 3.319, 12.519], [2.029, 4.57, 16.594], [5.22, 6.563, 11.883], [5.172, 10.055, 16.241], [5.226, 5.447, 18.168], [1.217, 2.109, 18.039], [5.139, 5.377, 16.214], [3.146, 6.072, 15.316], [0.677, 5.784, 14.717], [10.036, 1.159, 15.088], [3.266, 9.634, 12.776], [10.094, 0.794, 12.96], [10.127, 5.646, 13.104], [6.967, 6.558, 18.337], [2.622, 2.329, 16.172], [8.593, 5.214, 16.594], [7.545, 10.37, 11.498]]}, "structure_after_r2SCAN": {"cell_angstrom": [10.5, 10.5, 29.0], "elements": "O Si Si Si O O O Si O O O Si Si O Si O Si Si Si O Si O O Si O O O Si Si O O O O O Si O O Si O O Si O O O O Si O O Si O O O O Si O Si O O O Si Si O O Si O O O O O O O O O O O O O O O Hf O O O Hf O O O Hf O O Hf O Hf O O O O Hf O O O Hf O O Hf O O Hf Hf Hf O O O Hf O Hf O O O O O Hf Hf Hf Hf O O O Hf Hf O O Hf O O O Hf Hf Hf O Hf O O O O O Eu O O Zr O O O Zr O O Eu O Zr Eu O Zr O Eu O O", "tags": "0011110000011011100100011010011000111010011111001101010011111000110111101221211111121212122121112112222112212112212122121212211112221222112122211111111111111111111111", "positions_angstrom": [[3.377, 3.662, 5.825], [4.443, 4.417, 6.809], [6.85, 6.216, 8.984], [7.719, 0.828, 10.112], [7.179, 8.039, 12.479], [0.975, 5.53, 11.453], [4.053, 10.207, 8.274], [3.452, 9.07, 7.271], [10.32, 10.194, 5.639], [0.429, 7.787, 6.922], [9.6, 4.135, 7.136], [6.469, 9.39, 11.95], [4.876, 10.506, 9.666], [0.727, 4.237, 5.181], [3.756, 9.508, 15.697], [6.277, 0.741, 9.317], [1.005, 7.837, 11.321], [1.226, 7.245, 8.27], [0.24, 4.218, 8.255], [3.394, 5.435, 13.197], [5.361, 7.169, 6.753], [0.87, 9.965, 8.093], [9.397, 2.346, 5.148], [6.866, 6.641, 11.717], [0.552, 1.042, 10.196], [4.699, 8.564, 6.367], [1.199, 9.473, 11.65], [9.644, 3.925, 5.55], [10.428, 0.563, 8.769], [2.649, 7.544, 11.736], [8.901, 0.143, 9.236], [4.219, 6.012, 6.686], [7.773, 5.666, 7.781], [6.551, 6.678, 5.761], [3.43, 2.167, 11.573], [4.633, 3.103, 10.809], [10.406, 3.73, 9.718], [0.819, 9.331, 6.593], [3.58, 8.287, 14.637], [2.749, 7.837, 8.108], [1.814, 3.294, 6.028], [7.547, 6.918, 10.242], [3.834, 0.764, 10.664], [4.258, 2.114, 13.014], [7.408, 1.091, 17.952], [3.657, 6.186, 11.828], [6.019, 4.172, 6.416], [0.948, 5.666, 8.366], [0.73, 0.556, 11.76], [2.157, 1.114, 12.328], [9.992, 1.498, 7.515], [2.939, 9.21, 17.061], [1.41, 1.772, 5.617], [4.565, 4.346, 9.822], [2.364, 9.515, 6.143], [7.235, 5.285, 6.271], [5.595, 10.011, 13.155], [2.183, 3.165, 11.078], [0.726, 7.769, 9.734], [0.808, 3.97, 11.06], [8.458, 10.278, 17.479], [4.112, 3.984, 8.334], [5.928, 7.349, 8.281], [10.37, 1.303, 5.934], [6.056, 4.974, 9.652], [10.183, 3.612, 12.191], [1.483, 3.366, 7.626], [10.291, 7.529, 12.334], [5.302, 9.256, 10.724], [7.977, 2.31, 10.695], [3.535, 5.472, 10.38], [8.346, 4.826, 5.155], [8.932, 4.279, 14.162], [3.54, 5.202, 21.842], [10.539, 10.452, 21.839], [3.599, 1.006, 17.976], [7.039, 7.73, 21.652], [5.364, 1.541, 19.8], [8.81, 3.874, 19.644], [3.421, 7.848, 19.499], [5.182, 6.599, 19.973], [5.112, 9.126, 19.283], [7.647, 5.327, 12.261], [10.54, 3.728, 23.227], [1.724, 9.019, 19.4], [8.788, 2.435, 23.599], [8.746, 6.671, 20.096], [1.79, 1.065, 22.121], [7.26, 9.214, 17.845], [5.289, 7.687, 23.607], [3.54, 3.727, 23.224], [6.627, 3.816, 18.152], [5.291, 1.064, 22.121], [9.185, 2.568, 16.139], [0.102, 4.278, 18.038], [7.102, 2.279, 13.811], [3.538, 2.476, 21.638], [10.457, 4.221, 15.876], [8.573, 9.114, 20.028], [1.793, 4.875, 23.658], [3.54, 10.449, 21.836], [8.79, 6.32, 22.139], [1.789, 2.434, 23.592], [8.7, 10.432, 15.898], [1.926, 5.158, 18.498], [8.79, 10.131, 23.655], [10.54, 5.204, 21.846], [7.009, 7.994, 19.557], [10.539, 8.984, 23.234], [1.56, 0.014, 17.958], [3.778, 4.025, 18.547], [5.29, 2.434, 23.593], [10.532, 2.48, 21.64], [8.927, 5.522, 18.417], [5.29, 4.874, 23.657], [10.276, 8.252, 19.644], [10.531, 7.731, 21.652], [8.787, 7.688, 23.614], [1.977, 6.487, 20.054], [7.038, 2.478, 21.639], [10.507, 6.821, 18.249], [8.789, 1.068, 22.124], [7.328, 2.486, 19.532], [5.292, 6.316, 22.135], [7.041, 3.727, 23.227], [1.698, 1.137, 20.034], [3.437, 6.588, 17.894], [9.985, 9.99, 18.134], [5.519, 0.124, 18.05], [3.54, 8.983, 23.23], [7.042, 5.203, 21.844], [1.791, 10.13, 23.652], [10.584, 2.688, 19.506], [5.289, 10.13, 23.653], [1.787, 7.688, 23.606], [8.792, 4.876, 23.659], [5.411, 1.243, 14.309], [3.298, 2.359, 19.533], [7.04, 8.982, 23.233], [1.743, 3.764, 19.968], [1.79, 6.317, 22.135], [7.041, 10.45, 21.839], [3.537, 7.728, 21.65], [8.958, 1.418, 20.014], [1.101, 0.356, 16.012], [0.903, 2.752, 14.829], [7.167, 3.729, 15.798], [3.426, 0.311, 14.722], [5.129, 2.377, 15.848], [8.145, 3.304, 12.434], [2.075, 4.548, 16.48], [5.246, 6.629, 11.835], [5.272, 10.025, 16.118], [5.321, 5.42, 18.062], [1.313, 2.083, 17.892], [5.248, 5.346, 16.096], [3.229, 6.089, 15.255], [0.694, 5.77, 14.639], [10.098, 1.137, 14.991], [3.358, 9.65, 12.635], [10.092, 0.826, 12.868], [10.108, 5.667, 13.064], [7.079, 6.52, 18.188], [2.729, 2.31, 16.022], [8.728, 5.214, 16.48], [7.588, 10.391, 11.434]]}, "run_times": ["melt and quench of 2 cells with the learned potential PET-MAD, 64 runs (166 atoms): 3,130 to 5,239 s each on 4 vCPUs (AMD EPYC, Intel Xeon).", "r²SCAN relaxation in VASP, 128 runs (166 atoms): 823 to 12,157 s each on 16 vCPUs (AMD EPYC, Intel Xeon).", "HSE06 single point in VASP, 4 runs (166 atoms): 1,653 to 2,322 s each on 16 vCPUs (AMD EPYC, Intel Xeon)."]}